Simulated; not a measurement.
{"formula": "HgGaSbTe", "space_group": "R3m", "property": "relaxed structure and formation energy", "method": {"name": "r²SCAN+rVV10", "program": "our DFT code", "known_error": "On compounds with a large volume per atom in our tests, it missed measured formation enthalpies by 0.06 eV per atom and volumes by 1.7% on average. Its competing phases and elements may have used one too. Put on one zero, their energies agreed within 0.13 meV per atom in nine of ten, but about one magnetic run in fifty ended in another state."}, "notes": ["A learned potential took the relaxation's first steps, and DFT finished it. No distortion of lower symmetry was looked for, except any that an order of spins or orbitals brings, so the crystal may be unstable against one.", "The values with spin–orbit coupling rest on a further run, with no atom moved. All the others leave it out. In our tests on six compounds, our DFT code and VASP differed by 0.01 eV per atom on average in the coupling's effect on the formation energy.", "The hull is built from a list of measured and predicted phases of these elements, in the same method. Most of those were relaxed by a learned potential and then loosely by DFT, which in a few left the potential's cell as it was.", "Our list of phases has no other structure of this formula, so none was compared."], "caution": "Some of these results are doubtful; see the notes after them.", "structure": {"cell": {"a": 4.422, "c": 22.21}, "sites": [["Hg", "3a", 0, 0, 0], ["Ga", "3a", 0, 0, 0.4921], ["Sb", "3a", 0, 0, 0.1227], ["Te", "3a", 0, 0, 0.611]], "relaxed_in": "r²SCAN+rVV10", "before_relaxation": {"source": "a calculated one, made by putting other elements into a structure from the Materials Project or the Crystallography Open Database and relaxing it with the learned potential PET-OMat", "space_group": "R3m", "cell": {"a": 4.535, "c": 22.461}, "sites": [["Hg", "3a", 0, 0, 0], ["Ga", "3a", 0, 0, 0.4929], ["Sb", "3a", 0, 0, 0.1239], ["Te", "3a", 0, 0, 0.6126]]}}, "values": {"formation_energy_eV_per_atom": -0.179, "energy_above_hull_meV_per_atom": 29, "cohesive_energy_eV_per_atom": 2.45, "band_gap_eV": 0.0, "states_at_fermi_level_per_eV_per_atom": 0.002, "unenhanced_sommerfeld_coefficient_mJ_per_K2_per_mol_of_atoms": 0.005, "density_g_per_cm3": 6.88, "volume_Å3_per_atom": 31.34, "magnetic_order": "none", "formation_energy_with_spin_orbit_eV_per_atom": -0.189, "band_gap_with_spin_orbit_eV": 0.0, "states_at_fermi_level_with_spin_orbit_per_eV_per_atom": 0.0, "dimensions_of_bonding": 3, "is_polar": true, "nearest_neighbours_Å": {"Ga–Te": 2.64, "Ga–Sb": 2.68, "Hg–Sb": 2.73}, "neighbours": {"Hg": "1 Sb at 2.73 Å and 3 Te at 2.84 Å [HgSbTe₃ tetrahedron, angles 102 to 116°]", "Ga": "1 Te at 2.64 Å and 3 Sb at 2.68 Å [GaTeSb₃ tetrahedron]", "Sb": "3 Ga at 2.68 Å and 1 Hg at 2.73 Å", "Te": "1 Ga at 2.64 Å and 3 Hg at 2.84 Å [TeGaHg₃ tetrahedron, angles 102 to 116°]"}, "lowest_mixture_of_other_formulas": [{"formula": "GaTe", "space_group": "C2/m", "share_of_atoms": 0.5, "formation_energy_eV_per_atom": -0.416, "structure_is_from": "the Materials Project"}, {"formula": "Hg", "share_of_atoms": 0.25}, {"formula": "Sb", "share_of_atoms": 0.25}], "energy_above_that_mixture_meV_per_atom": 29}, "notes_on_the_results": {"notes": ["The states at the Fermi level are averaged over about 0.1 eV. The mesh of k-points doesn't resolve so few, so they and the Sommerfeld coefficient are only rough.", "Through its 3 Te, Hg shares corners with 6 Hg (Hg–Te–Hg 102°). That count leaves out Ga and Sb.", "The formation energy is relative to solid Hg, α-Ga, rhombohedral Sb and trigonal Te.", "No moments survive from a start with parallel spins.", "Any gap is under 0.05 eV, as the valence and conduction bands touch or nearly do.", "With spin–orbit coupling it has no gap, as the valence and conduction bands touch. Without it there is none, as they touch.", "Its bands, in r²SCAN+rVV10, touch or overlap only slightly, and that functional can close a real gap."]}, "run_times": {"relaxation_and_ground_state": ["The learned potential PET-MAD, first guess at the structure, which DFT may not use (4 atoms): 14 s on 4 vCPUs (AMD EPYC).", "Our DFT code, r²SCAN+rVV10 single point, 3 runs (4 atoms): from 6 s (256 k-points, light settings) to 14 s (256 k-points, spin-polarised, light settings) on 4 vCPUs (Intel Xeon), summing to 30 s.", "Our DFT code, r²SCAN+rVV10 relaxation (4 atoms, 338 k-points, 6 steps): 11 s on 16 vCPUs (AMD EPYC).", "Our DFT code, r²SCAN+rVV10 relaxation (4 atoms, 1,728 k-points, 4 steps): 27 s on 4 vCPUs (AMD EPYC 9R45).", "Our DFT code, r²SCAN+rVV10 single point with band energies, 3 runs (4 atoms, 392 k-points): from 9 s (bands at 6 k-points) to 41 s (bands at 180 k-points) on 4 vCPUs (Intel Xeon), summing to 63 s.", "Our DFT code, r²SCAN+rVV10 single point with band energies (4 atoms, 392 k-points, bands at 663 k-points): 13 s on 16 vCPUs (AMD EPYC).", "Our DFT code, r²SCAN+rVV10 single point with density of states (4 atoms, 1,323 k-points): 38 s on 4 vCPUs (Intel Xeon 6975P-C).", "Our DFT code, r²SCAN+rVV10+SOC single point with density of states (4 atoms, 1,323 k-points): 34 s on 16 vCPUs (AMD EPYC).", "Our DFT code, r²SCAN+rVV10+SOC single point with band energies, 2 runs (4 atoms, 1,323 k-points): 39 s (bands at 10 k-points) and 41 s (with a search for the band edges over many further k-points) on 4 vCPUs (AMD EPYC 9R45).", "Together these used 32 vCPU-minutes."]}}